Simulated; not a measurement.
{"formula": "Np2Ni2In", "space_group": "P4/mbm", "property": "Mössbauer parameters", "of": {"nucleus": "237Np"}, "method": {"name": "r²SCAN", "program": "dft", "known_error": "In our tests its isomer shifts missed 6 measured ones by 6 mm/s on average, of a range of 92."}, "notes": ["The parameters are for atoms at rest. They are calculated with harder PAW data than usual. Velocities are for the γ ray of 59.54 keV. The coupling is eQVzz, for the ground level's tabulated quadrupole moment Q of +3886 mb (Stone, IAEA, INDC(NDS)-0833, 2021).", "The isomer shift is against NpAl₂, from the density at the nucleus by a straight line that is fitted to the measured shifts of 6 sites. So few sites, of which only one is in a metal, make the known error itself unsure. The one of Np(VI) was missed by 16 mm/s when it was left out of the fit. We haven't compared this nucleus's calculated couplings with measured ones.", "Spin–orbit coupling is left out, which can move the gradients at and beside Np and In. In our tests it moved some heavy elements' by next to nothing, and Bi's in Bi₂Se₃ by over half.", "The gradients are those of the magnetic state, whose order, uneven filling of the orbitals or slight distortion can give a site a gradient or an asymmetry that the structure's symmetry forbids.", "The remaining notes are on the crystal's structure and ground state.", "A partly filled 5f shell has several states in r²SCAN, and a calculation can end in one that is up to 0.1 eV per atom above the lowest, with another gap and another ranking of the magnetic orders. In our tests, r²SCAN's volumes for metals with moments on uranium, plutonium or americium ran from 6% too small to 15% too large.", "The ground state's moments on neptunium are the spins alone, without the orbital moments that spin–orbit coupling brings. The real moments on neptunium, and their order, may be quite different, and in many such metals they vanish.", "DFT can miss strong correlation in the 5f bands of neptunium, so the real states at the Fermi level may be quite different.", "r²SCAN can give a metal moments that are too large, or that the real one lacks, and can choose the wrong order."], "caution": "The crystal's structure or ground state is in some doubt; see the notes after the results.", "structure": {"cell": {"a": 7.393, "c": 3.646}, "sites": [["Np", "4g", 0.1728, 0.6728, 0], ["Ni", "4h", 0.3769, 0.8769, 0.5], ["In", "2b", 0, 0, 0.5]], "relaxed_in": "r²SCAN", "starting_structure": "a calculated one from the Materials Project"}, "values": {"sites": {"Np": {"isomer_shift_mm_per_s": -9, "quadrupole_coupling_mm_per_s": null}}}, "ground_state": {"method": "r²SCAN", "program": "dft", "energy_above_hull_meV_per_atom": 23, "magnetic_order": "antiferromagnetic"}, "notes_on_the_results": {"notes": ["At Np the calculation gives a quadrupole coupling eQVzz of +10.99 mm/s, from Vzz = +5.62 along c and η = 0.88, with Vzz in 10²¹ V/m².", "No quadrupole coupling is given as a value, since the f shell may be partly filled, and this calculation can't be relied on for which of its orbitals are filled.", "No hyperfine field is given, since at Np it usually comes mostly from the 5f electrons' orbital moment, which needs spin–orbit coupling.", "The remaining notes are on the crystal's structure and ground state.", "In its magnetic order, a distortion shifts atoms by up to 0.02 Å, which is averaged out in the structure that is given.", "Spin–orbit coupling takes the ground state's density of states at the Fermi level from 1.06 to 0.81 per eV per atom. So large a change may come from a sharp peak, and is then unreliable."]}, "run_times": {"this_property": ["r²SCAN single point with electric field gradients, 2 runs (20 atoms, spin-polarised, 800 eV cutoff): 28 min (250 k-points) and 45 min (432 k-points) on 32 vCPUs (Intel Xeon)."]}}